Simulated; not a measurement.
{"formula": "SrPdCuGa", "space_group": "R3m", "property": "electric field gradients and quadrupole couplings", "method": {"name": "r²SCAN", "program": "our DFT code", "known_error": "In our tests on 74 crystals, 83 quadrupole couplings of various elements lay typically 10% from the measured ones, and within 25% four times in five, though small ones can be far off."}, "notes": ["The gradients are for atoms at rest. Vzz is the tensor's principal value of largest size. A coupling is the size of eQVzz/h, for the isotope's tabulated quadrupole moment Q (Stone, IAEA, INDC(NDS)-0833, 2021).", "The gradient at Pd is what is left of large parts that cancel. In our repeats of gradients over 0.3 × 10²¹ V/m² that passed our other checks, our DFT code's and VASP's sizes differed by over a quarter at 3 of 36 sites of Pd and 12 of 55 of Pt."], "caution": "Some of these results are doubtful; see the notes after them.", "structure": {"cell": {"a": 4.341, "c": 15.908}, "sites": [["Sr", "3a", 0, 0, 0], ["Pd", "3a", 0, 0, 0.1928], ["Cu", "3a", 0, 0, 0.8107], ["Ga", "3a", 0, 0, 0.5044]], "relaxed_in": "r²SCAN", "starting_structure": "a calculated one from the Alexandria database"}, "values": {"sites": {"Sr": {"Vzz_1e21_V_per_m2": -8.0, "asymmetry": 0.0, "isotope": "87Sr", "quadrupole_coupling_size_MHz": 59.0, "highest_NQR_line_MHz": 9.83}, "Pd": {"Vzz_1e21_V_per_m2": 10.3, "asymmetry": 0.0, "isotope": "105Pd", "quadrupole_coupling_size_MHz": 164, "highest_NQR_line_MHz": 49.1}, "Cu": {"Vzz_1e21_V_per_m2": 6.59, "asymmetry": 0.0, "Vzz_axis": "along c", "isotope": "63Cu", "quadrupole_coupling_size_MHz": 35.0, "highest_NQR_line_MHz": 17.5}, "Ga": {"Vzz_1e21_V_per_m2": 11.8, "asymmetry": 0.0, "isotope": "69Ga", "quadrupole_coupling_size_MHz": 48.7, "highest_NQR_line_MHz": 24.3}}}, "ground_state": {"method": "r²SCAN", "program": "our DFT code", "energy_above_hull_meV_per_atom": 30, "magnetic_order": "none"}, "notes_on_the_results": {"notes": ["By Löwdin's projections, Cu's d orbitals hold 9.74 electrons, and dxy + dx²−y² − (dxz + dyz)/2 − dz² is −0.04, with z along the axis of Vzz. These counts move charge from anions to cations, so they compare only between sites with like neighbours, and to about 0.03 electron. A positive imbalance makes Vzz more positive, but uneven p orbitals, which aren't counted, often outweigh it.", "At Sr, Pd and Ga, a coarser mesh of k-points may change the gradient by up to a quarter, or by 0.04 × 10²¹ V/m² where it is small."]}, "run_times": {"this_property": ["Our DFT code, r²SCAN single point with electric field gradients, 2 runs (4 atoms): 17 s (5,324 k-points) and 37 s (12,544 k-points) on 16 vCPUs (AMD EPYC).", "Our DFT code, r²SCAN single point (4 atoms, 2,560 k-points): 37 s on 4 vCPUs (AMD EPYC).", "Together these used 17 vCPU-minutes."]}}